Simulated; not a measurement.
{"series": "dissociative adsorption, as the site changes (reaction: C₃H₈(g) → CH(CH₃)₂* + H*; crystal: 4H-SiC; face: (0001) with bilayer steps; cover of the other sites: H)", "what_changes": "the site", "about": "These values are gathered from the members' own records, and the series may have further members that aren't given here. A pair of members is compared in the methods that have both. The methods disagree on it if two put it in opposite orders, each by more than any stated margin, and it's otherwise too close to tell if one is within that margin. Signs are counted likewise. A percentage is null where the mean size is within the margin. Agreement between methods doesn't show that they're right.", "quantities": [{"quantity": "the barrier from the lowest earlier minimum on the surface to the saddle, in eV", "methods_and_checks": ["Plane-wave PAW DFT on slabs in the DFT code, with no zero-point terms. A learned potential proposed the structures, r²SCAN+rVV10 converged them, and any other method is a single point on those. This sort of step missed our check against measurements. Against 3 measured activation energies of hydrides' and HCl's sticking on Si(001) and Ge(001), with zero-point terms added and the lowest of our mechanisms for each, r²SCAN+rVV10 was off by 0.33 eV on average (98% of their mean size), and too low in each. On the same structures the error was 0.26 eV (77%) in HSE06-D3(BJ), 0.21 eV (62%) in rev-vdW-DF2, 0.19 eV (57%) in RPBE. An apparent activation energy of sticking is only a rough measure of the saddle's energy from the gas. RPBE has no dispersion term, so can put a state that dispersion binds, as it does a large adsorbed molecule, far too high. The methods' agreement is therefore also counted without it."], "members": [{"member": "at an atom of a step's edge and a top atom bonded to it (bare C and bare Si)", "r²SCAN+rVV10": 1.16, "HSE06-D3(BJ)": 1.14, "rev-vdW-DF2": 1.17, "RPBE": 1.43, "ωB97M-V": 1.27}, {"member": "at an atom of a step's edge and the lower terrace's nearest (bare C and bare Si)", "r²SCAN+rVV10": 0.66, "HSE06-D3(BJ)": 0.47, "rev-vdW-DF2": 0.52, "RPBE": 1.19}, {"member": "at two neighbouring atoms of a step's edge (bare C and bare C)", "note": "Only a part of the step has a saddle."}], "agreement": {"margin": 0.03, "all methods but RPBE": {"on_each_member's_sign": {"agree": 2, "disagree": 0}, "on_each_pair's_order": {"agree": 1, "disagree": 0}}, "all methods": {"on_each_member's_sign": {"agree": 2, "disagree": 0}, "on_each_pair's_order": {"agree": 1, "disagree": 0}}, "HSE06-D3(BJ) against r²SCAN+rVV10": {"on_each_member's_sign": {"agree": 2, "disagree": 0}, "on_each_pair's_order": {"agree": 1, "disagree": 0}, "mean_difference": -0.105, "mean_absolute_difference_as_percent_of_the_mean_size": 11.5, "mean_absolute_difference_in_changes_between_members_as_percent_of_their_mean_size": 34.0}, "rev-vdW-DF2 against r²SCAN+rVV10": {"on_each_member's_sign": {"agree": 2, "disagree": 0}, "on_each_pair's_order": {"agree": 1, "disagree": 0}, "mean_difference": -0.065, "mean_absolute_difference_as_percent_of_the_mean_size": 8.2, "mean_absolute_difference_in_changes_between_members_as_percent_of_their_mean_size": 30.0}, "RPBE against r²SCAN+rVV10": {"on_each_member's_sign": {"agree": 2, "disagree": 0}, "on_each_pair's_order": {"agree": 1, "disagree": 0}, "mean_difference": 0.4, "mean_absolute_difference_as_percent_of_the_mean_size": 44.0, "mean_absolute_difference_in_changes_between_members_as_percent_of_their_mean_size": 52.0}}}, {"quantity": "the largest rise on the whole way from the reactants to the products, any desorption included, in eV", "methods_and_checks": ["Plane-wave PAW DFT on slabs in the DFT code, with no zero-point terms. A learned potential proposed the structures, r²SCAN+rVV10 converged them, and any other method is a single point on those. This sort of step missed our check against measurements. Against 3 measured activation energies of hydrides' and HCl's sticking on Si(001) and Ge(001), with zero-point terms added and the lowest of our mechanisms for each, r²SCAN+rVV10 was off by 0.33 eV on average (98% of their mean size), and too low in each. On the same structures the error was 0.26 eV (77%) in HSE06-D3(BJ), 0.21 eV (62%) in rev-vdW-DF2, 0.19 eV (57%) in RPBE. An apparent activation energy of sticking is only a rough measure of the saddle's energy from the gas. RPBE has no dispersion term, so can put a state that dispersion binds, as it does a large adsorbed molecule, far too high. The methods' agreement is therefore also counted without it."], "members": [{"member": "at an atom of a step's edge and a top atom bonded to it (bare C and bare Si)", "r²SCAN+rVV10": 1.16, "HSE06-D3(BJ)": 1.14, "rev-vdW-DF2": 1.17, "RPBE": 1.6, "ωB97M-V": 1.27}, {"member": "at an atom of a step's edge and the lower terrace's nearest (bare C and bare Si)", "r²SCAN+rVV10": 0.66, "HSE06-D3(BJ)": 0.47, "rev-vdW-DF2": 0.52, "RPBE": 1.37}, {"member": "at two neighbouring atoms of a step's edge (bare C and bare C)", "note": "Its own record lists a doubt.", "r²SCAN+rVV10": 0.58, "HSE06-D3(BJ)": 0.6, "rev-vdW-DF2": 0.54, "RPBE": 1.03}], "agreement": {"margin": 0.03, "all methods but RPBE": {"on_each_member's_sign": {"agree": 3, "disagree": 0}, "on_each_pair's_order": {"agree": 2, "disagree": 1}}, "all methods": {"on_each_member's_sign": {"agree": 3, "disagree": 0}, "on_each_pair's_order": {"agree": 2, "disagree": 1}}, "HSE06-D3(BJ) against r²SCAN+rVV10": {"on_each_member's_sign": {"agree": 3, "disagree": 0}, "on_each_pair's_order": {"agree": 2, "disagree": 1}, "mean_difference": -0.0633, "mean_absolute_difference_as_percent_of_the_mean_size": 9.6, "mean_absolute_difference_in_changes_between_members_as_percent_of_their_mean_size": 36.2}, "rev-vdW-DF2 against r²SCAN+rVV10": {"on_each_member's_sign": {"agree": 3, "disagree": 0}, "on_each_pair's_order": {"agree": 2, "disagree": 0, "too_close_to_tell": 1}, "mean_difference": -0.0567, "mean_absolute_difference_as_percent_of_the_mean_size": 7.9, "mean_absolute_difference_in_changes_between_members_as_percent_of_their_mean_size": 25.9}, "RPBE against r²SCAN+rVV10": {"on_each_member's_sign": {"agree": 3, "disagree": 0}, "on_each_pair's_order": {"agree": 3, "disagree": 0}, "mean_difference": 0.533, "mean_absolute_difference_as_percent_of_the_mean_size": 66.7, "mean_absolute_difference_in_changes_between_members_as_percent_of_their_mean_size": 46.6}}}, {"quantity": "the saddle's energy from the gas, in eV", "methods_and_checks": ["Plane-wave PAW DFT on slabs in the DFT code, with no zero-point terms. A learned potential proposed the structures, r²SCAN+rVV10 converged them, and any other method is a single point on those. This sort of step missed our check against measurements. Against 3 measured activation energies of hydrides' and HCl's sticking on Si(001) and Ge(001), with zero-point terms added and the lowest of our mechanisms for each, r²SCAN+rVV10 was off by 0.33 eV on average (98% of their mean size), and too low in each. On the same structures the error was 0.26 eV (77%) in HSE06-D3(BJ), 0.21 eV (62%) in rev-vdW-DF2, 0.19 eV (57%) in RPBE. An apparent activation energy of sticking is only a rough measure of the saddle's energy from the gas. RPBE has no dispersion term, so can put a state that dispersion binds, as it does a large adsorbed molecule, far too high. The methods' agreement is therefore also counted without it."], "members": [{"member": "at an atom of a step's edge and a top atom bonded to it (bare C and bare Si)", "r²SCAN+rVV10": 0.73, "HSE06-D3(BJ)": 0.66, "rev-vdW-DF2": 0.79, "RPBE": 1.6, "ωB97M-V": 0.82}, {"member": "at an atom of a step's edge and the lower terrace's nearest (bare C and bare Si)", "r²SCAN+rVV10": 0.34, "HSE06-D3(BJ)": 0.06, "rev-vdW-DF2": 0.19, "RPBE": 1.37}, {"member": "at two neighbouring atoms of a step's edge (bare C and bare C)", "note": "Only a part of the step has a saddle."}], "agreement": {"margin": 0.03, "all methods but RPBE": {"on_each_member's_sign": {"agree": 2, "disagree": 0}, "on_each_pair's_order": {"agree": 1, "disagree": 0}}, "all methods": {"on_each_member's_sign": {"agree": 2, "disagree": 0}, "on_each_pair's_order": {"agree": 1, "disagree": 0}}, "HSE06-D3(BJ) against r²SCAN+rVV10": {"on_each_member's_sign": {"agree": 2, "disagree": 0}, "on_each_pair's_order": {"agree": 1, "disagree": 0}, "mean_difference": -0.175, "mean_absolute_difference_as_percent_of_the_mean_size": 32.7, "mean_absolute_difference_in_changes_between_members_as_percent_of_their_mean_size": 53.8}, "rev-vdW-DF2 against r²SCAN+rVV10": {"on_each_member's_sign": {"agree": 2, "disagree": 0}, "on_each_pair's_order": {"agree": 1, "disagree": 0}, "mean_difference": -0.045, "mean_absolute_difference_as_percent_of_the_mean_size": 19.6, "mean_absolute_difference_in_changes_between_members_as_percent_of_their_mean_size": 53.8}, "RPBE against r²SCAN+rVV10": {"on_each_member's_sign": {"agree": 2, "disagree": 0}, "on_each_pair's_order": {"agree": 1, "disagree": 0}, "mean_difference": 0.95, "mean_absolute_difference_as_percent_of_the_mean_size": 177.6, "mean_absolute_difference_in_changes_between_members_as_percent_of_their_mean_size": 41.0}}}, {"quantity": "the adsorption energy, in eV", "methods_and_checks": ["Plane-wave PAW DFT on slabs in the DFT code, with no zero-point terms. A learned potential proposed the structures, r²SCAN+rVV10 converged them, and any other method is a single point on those. This sort of step missed our check against measurements. Against 3 measured activation energies of hydrides' and HCl's sticking on Si(001) and Ge(001), with zero-point terms added and the lowest of our mechanisms for each, r²SCAN+rVV10 was off by 0.33 eV on average (98% of their mean size), and too low in each. On the same structures the error was 0.26 eV (77%) in HSE06-D3(BJ), 0.21 eV (62%) in rev-vdW-DF2, 0.19 eV (57%) in RPBE. An apparent activation energy of sticking is only a rough measure of the saddle's energy from the gas. RPBE has no dispersion term, so can put a state that dispersion binds, as it does a large adsorbed molecule, far too high. The methods' agreement is therefore also counted without it."], "members": [{"member": "at an atom of a step's edge and a top atom bonded to it (bare C and bare Si)", "r²SCAN+rVV10": -0.42, "HSE06-D3(BJ)": -0.48, "rev-vdW-DF2": -0.39, "RPBE": 0.16, "ωB97M-V": -0.45}, {"member": "at an atom of a step's edge and the lower terrace's nearest (bare C and bare Si)", "r²SCAN+rVV10": -0.31, "HSE06-D3(BJ)": -0.4, "rev-vdW-DF2": -0.34, "RPBE": 0.18}, {"member": "at two neighbouring atoms of a step's edge (bare C and bare C)", "note": "Its own record lists a doubt.", "r²SCAN+rVV10": -0.26, "HSE06-D3(BJ)": -0.33, "rev-vdW-DF2": -0.27, "RPBE": 0.16}], "agreement": {"margin": 0.03, "all methods but RPBE": {"on_each_member's_sign": {"agree": 3, "disagree": 0}, "on_each_pair's_order": {"agree": 3, "disagree": 0}}, "all methods": {"on_each_member's_sign": {"agree": 0, "disagree": 3}, "on_each_pair's_order": {"agree": 0, "disagree": 0, "too_close_to_tell": 3}}, "HSE06-D3(BJ) against r²SCAN+rVV10": {"on_each_member's_sign": {"agree": 3, "disagree": 0}, "on_each_pair's_order": {"agree": 3, "disagree": 0}, "mean_difference": -0.0733, "mean_absolute_difference_as_percent_of_the_mean_size": 22.2, "mean_absolute_difference_in_changes_between_members_as_percent_of_their_mean_size": 18.8}, "rev-vdW-DF2 against r²SCAN+rVV10": {"on_each_member's_sign": {"agree": 3, "disagree": 0}, "on_each_pair's_order": {"agree": 3, "disagree": 0}, "mean_difference": -0.00333, "mean_absolute_difference_as_percent_of_the_mean_size": 7.1, "mean_absolute_difference_in_changes_between_members_as_percent_of_their_mean_size": 37.5}, "RPBE against r²SCAN+rVV10": {"on_each_member's_sign": {"agree": 0, "disagree": 3}, "on_each_pair's_order": {"agree": 0, "disagree": 0, "too_close_to_tell": 3}, "mean_difference": 0.497, "mean_absolute_difference_as_percent_of_the_mean_size": 150.5, "mean_absolute_difference_in_changes_between_members_as_percent_of_their_mean_size": 100.0}}}, {"quantity": "the reaction energy, in eV", "methods_and_checks": ["Plane-wave PAW DFT on slabs in the DFT code, with no zero-point terms. A learned potential proposed the structures, r²SCAN+rVV10 converged them, and any other method is a single point on those. This sort of step missed our check against measurements. Against 3 measured activation energies of hydrides' and HCl's sticking on Si(001) and Ge(001), with zero-point terms added and the lowest of our mechanisms for each, r²SCAN+rVV10 was off by 0.33 eV on average (98% of their mean size), and too low in each. On the same structures the error was 0.26 eV (77%) in HSE06-D3(BJ), 0.21 eV (62%) in rev-vdW-DF2, 0.19 eV (57%) in RPBE. An apparent activation energy of sticking is only a rough measure of the saddle's energy from the gas. RPBE has no dispersion term, so can put a state that dispersion binds, as it does a large adsorbed molecule, far too high. The methods' agreement is therefore also counted without it."], "members": [{"member": "at an atom of a step's edge and a top atom bonded to it (bare C and bare Si)", "r²SCAN+rVV10": -2.71, "HSE06-D3(BJ)": -2.83, "rev-vdW-DF2": -2.57, "RPBE": -1.75, "ωB97M-V": -2.87}, {"member": "at an atom of a step's edge and the lower terrace's nearest (bare C and bare Si)", "r²SCAN+rVV10": -2.27, "HSE06-D3(BJ)": -2.64, "rev-vdW-DF2": -2.28, "RPBE": -1.07}, {"member": "at two neighbouring atoms of a step's edge (bare C and bare C)", "note": "Its own record lists a doubt.", "r²SCAN+rVV10": -2.36, "HSE06-D3(BJ)": -2.72, "rev-vdW-DF2": -2.55, "RPBE": -1.38}], "agreement": {"margin": 0.03, "all methods but RPBE": {"on_each_member's_sign": {"agree": 3, "disagree": 0}, "on_each_pair's_order": {"agree": 2, "disagree": 0, "too_close_to_tell": 1}}, "all methods": {"on_each_member's_sign": {"agree": 3, "disagree": 0}, "on_each_pair's_order": {"agree": 2, "disagree": 0, "too_close_to_tell": 1}}, "HSE06-D3(BJ) against r²SCAN+rVV10": {"on_each_member's_sign": {"agree": 3, "disagree": 0}, "on_each_pair's_order": {"agree": 3, "disagree": 0}, "mean_difference": -0.283, "mean_absolute_difference_as_percent_of_the_mean_size": 11.6, "mean_absolute_difference_in_changes_between_members_as_percent_of_their_mean_size": 56.8}, "rev-vdW-DF2 against r²SCAN+rVV10": {"on_each_member's_sign": {"agree": 3, "disagree": 0}, "on_each_pair's_order": {"agree": 2, "disagree": 0, "too_close_to_tell": 1}, "mean_difference": -0.02, "mean_absolute_difference_as_percent_of_the_mean_size": 4.6, "mean_absolute_difference_in_changes_between_members_as_percent_of_their_mean_size": 75.0}, "RPBE against r²SCAN+rVV10": {"on_each_member's_sign": {"agree": 3, "disagree": 0}, "on_each_pair's_order": {"agree": 3, "disagree": 0}, "mean_difference": 1.05, "mean_absolute_difference_as_percent_of_the_mean_size": 42.8, "mean_absolute_difference_in_changes_between_members_as_percent_of_their_mean_size": 54.5}}}]}